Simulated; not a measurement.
{"formula": "HfCu6Ga6", "space_group": "Immm", "property": "Bader charges", "method": {"name": "r²SCAN, with Bader's analysis of the density", "program": "our DFT code", "known_error": "In our tests on over 100 crystals, our DFT code's and VASP's mean charges of an element differed by 0.01 e in the median, and by about 0.3 e at most, in perchlorates, where our DFT code's match a calculation with all the electrons."}, "notes": ["Sites are numbered by element in the order of the structure's list, and are given only where an element's atoms differ by 0.05 e or more.", "A Bader charge is not an oxidation state: in a salt it's usually smaller, and in an alloy it also counts how the atoms share the space.", "Our own script averages the atoms' charges, and gives any maximum of the density on a bond between two like atoms of a non-metal or metalloid to those atoms.", "Electrons between the atoms, as in an electride, count as an atom's unless the density has a maximum there.", "The values leave out spin–orbit coupling."], "values": {"mean_charges_e": {"Hf": 1.49, "Cu": -0.23, "Ga": -0.02}, "charges_of_unlike_sites_e": {"Ga1": -0.05, "Ga2": 0.08, "Ga3": -0.08}, "mean_basin_volumes_Å3": {"Hf": 15.2, "Cu": 12.5, "Ga": 14.9}}, "structure": {"cell": {"a": 5.101, "b": 8.271, "c": 8.518}, "sites": [["Hf", "2a", 0, 0, 0], ["Cu", "4h", 0, 0.2567, 0.5], ["Cu", "8k", 0.25, 0.25, 0.25], ["Ga", "4g", 0, 0.3456, 0], ["Ga", "4i", 0, 0, 0.3411], ["Ga", "4j", 0.5, 0, 0.1711]], "relaxed_in": "r²SCAN", "starting_structure": "a calculated one from the Alexandria database"}, "ground_state": {"method": "r²SCAN", "program": "our DFT code", "energy_above_hull_meV_per_atom": 0, "magnetic_order": "none"}, "run_times": {"this_property": ["Our DFT code, r²SCAN single point with Bader charges (13 atoms, 500 k-points): 22 s on 16 vCPUs (AMD EPYC)."]}}